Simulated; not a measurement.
{"formula": "Li2MoO4", "space_group": "R-3", "property": "relaxed structure and formation energy", "method": {"name": "r²SCAN", "program": "dft", "known_error": "On oxides and halides in our tests, it missed measured formation enthalpies by 0.07 eV per atom and volumes by 1% on average. Its competing phases and elements may have used one too. Put on one zero, their energies agreed within 0.13 meV per atom in nine of ten, but about one magnetic run in fifty ended in another state."}, "notes": ["A learned potential took the relaxation's first steps, and DFT finished it. No distortion of lower symmetry was looked for, except any that an order of spins or orbitals brings, so the crystal may be unstable against one.", "The hull is built from a list of measured and predicted phases of these elements, in the same method. Most of those were relaxed by a learned potential and then loosely by DFT, which in a few left the potential's cell as it was.", "In our tests the cohesive energies of 22 transition metals missed by 0.4 eV per atom on average, and a compound carries its elements' errors in proportion.", "A label such as Li1 counts that element's sites, in the structure's order.", "The formation energy is relative to bcc Li, bcc Mo and O₂ molecules.", "In a wide-gap oxide of Ti, V, Nb, Ta, Mo or W, the gap in r²SCAN is typically 0 to 15% below the measured edge of absorption, by our tests."], "structure": {"cell": {"a": 14.309, "c": 9.535}, "sites": [["Li", "18f", 0.0191, 0.2116, 0.4138], ["Li", "18f", 0.0231, 0.2139, 0.0849], ["Mo", "18f", 0.0194, 0.215, 0.7493], ["O", "18f", 0.0014, 0.3282, 0.7482], ["O", "18f", 0.0876, 0.2138, 0.5952], ["O", "18f", 0.0896, 0.2152, 0.9028], ["O", "18f", 0.0985, 0.2086, 0.2498]], "relaxed_in": "r²SCAN", "before_relaxation": {"source": "a measured one from the Crystallography Open Database", "space_group": "R-3", "cell": {"a": 14.318, "c": 9.576}, "sites": [["Li", "18f", 0.0194, 0.2117, 0.4139], ["Li", "18f", 0.0242, 0.2136, 0.0851], ["Mo", "18f", 0.0193, 0.2151, 0.7494], ["O", "18f", 0.0019, 0.3283, 0.7487], ["O", "18f", 0.0875, 0.2138, 0.5965], ["O", "18f", 0.0889, 0.2145, 0.9019], ["O", "18f", 0.0996, 0.2098, 0.2502]]}}, "values": {"formation_energy_eV_per_atom": -2.323, "energy_above_hull_meV_per_atom": 0, "cohesive_energy_eV_per_atom": 5.2, "band_gap_eV": 4.84, "gap_is_direct": false, "least_direct_gap_eV": 4.88, "density_g_per_cm3": 3.07, "volume_Å3_per_atom": 13.42, "magnetic_order": "none", "dimensions_of_bonding": 3, "is_polar": false, "nearest_neighbours_Å": {"Mo–O": 1.76, "Li–O": 1.93}, "neighbours": {"Li1 and Li2": "4 O at 1.93 to 1.98 Å [LiO₄ tetrahedron, angles 100 to 116°]", "Mo": "4 O (1 at 1.76 and 3 at 1.77 Å) [MoO₄ tetrahedron]", "O1, O2, O3 and O4": "1 Mo at 1.76 to 1.77 Å and 2 Li at 1.93 to 1.98 Å"}, "shortest_distances_of_other_pairs_Å": {"Li–Li": 3.14, "Li–Mo": 3.2}, "lowest_mixture_of_other_formulas": [{"formula": "Li2Mo2O7", "space_group": "P-1", "share_of_atoms": 0.524, "formation_energy_eV_per_atom": -2.23, "structure_is_by_analogy": true}, {"formula": "Li4MoO5", "space_group": "C2/c", "share_of_atoms": 0.476, "formation_energy_eV_per_atom": -2.297, "structure_is_from": "OQMD"}], "energy_above_that_mixture_meV_per_atom": -61}, "measured": ["Measured at 150 K: a = 14.318 Å and c = 9.576 Å (Yip et al., Dalton Transactions, 2009; COD 7024042). The relaxed volume is 0.6% smaller. In the measured cell, the relaxed fractional coordinates put every atom within 0.02 Å of its measured place.", "The measured heat capacity is 18.91 J/(K·mol of atoms), at 298.15 K, by low-temperature calorimetry (quoted by Gamsjäger and Wiessner, Monatshefte für Chemie, 2018).", "The measured standard entropy is 19.41 J/(K·mol of atoms), at 298.15 K, from low-temperature heat capacities (quoted by Gamsjäger and Wiessner, Monatshefte für Chemie, 2018).", "Measured: density 3.03 g/cm³ (single crystal).", "Measured: formation enthalpy -1520 kJ/mol (298.15 K, National Bureau of Standards evaluation of thermochemical measurements).", "Measured: formation enthalpy -1520 kJ/mol, or -2.251 eV/atom (298.15 K, National Bureau of Standards evaluation of thermochemical measurements).", "Measured: volume 13.49 Å³/atom (150 K, diffraction)."], "notes_on_the_results": {"notes": ["Through its 4 O, each Li shares corners with 4 Li (Li–O–Li 108 to 116°) and 4 Mo. Through its 4 O, Mo shares corners with 8 Li.", "The Li₄MoO₅ in the mixture lies 12 meV per atom below a measured form, which is in space group P-1 (COD 1535531).", "Another structure of this formula, one built by analogy with a form of Na₂MoO₄, in space group Fd-3m, lies 15 meV per atom above the crystal.", "The relaxed crystal is itself among the listed phases, one from the Materials Project, and the Materials Project or the COD lists a sample in its space group.", "No moments survive from a start with parallel spins.", "The band gap is indirect, from Γ to a point near k = (1, −0.04, 0.01). The least direct gap lies at a point near k = (0.83, −0.83, 0.02). Here k is in the reciprocal axes of the conventional cell."]}, "run_times": {"relaxation_and_ground_state": ["The learned potential PET-MAD, first guess at the structure, which DFT may not use (42 atoms): 11 s on 4 vCPUs (AMD EPYC).", "r²SCAN single point, 2 runs (42 atoms): 11 s (3×3×3 k-mesh, spin-polarised) and 14 s (80 k-points) on 16 vCPUs.", "r²SCAN relaxation (42 atoms, 3×3×3 k-mesh, 4 steps): 9 s on 16 vCPUs (Intel Xeon).", "r²SCAN single point with band energies, 3 runs (42 atoms, 3×3×3 k-mesh): from 10 s (bands at 19 k-points) to 19 s (bands at 48 k-points) on 16 vCPUs, summing to 42 s.", "Together these used 21 vCPU-minutes."]}}